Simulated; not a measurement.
{"formula": "Pb2CrTaO6", "space_group": "Fm-3m", "property": "magnetic ground state among collinear orders", "method": {"name": "r²SCAN+U (U = 1 eV on Cr)", "program": "dft", "known_error": "On oxides and halides with a U in our tests, it told rightly whether a magnet has a net moment or is an antiferromagnet in 158 of 184, missed measured ordered moments by 0.3 μB on average, and gave an order to 10 of 11 that really have none. Its competing phases and elements may have used any of our builds. Put on one zero, their energies agreed within 0.13 meV per atom in nine of ten, but about one magnetic run in fifty ended in another state."}, "notes": ["The moments are spins alone, and a site's is that within a sphere whose radius is about 0.4 of its atom's shortest bond.", "The values with spin–orbit coupling rest on a further run, with no atom moved and the spins started along c. All the others leave it out.", "In our tests on oxides, the gap in r²SCAN with a U missed measured ones by 0.5 eV on average, and was about as often too wide as too narrow.", "With spin–orbit coupling a gap in r²SCAN+U is usually too narrow, so it needn't be nearer the real one than the gap without."], "caution": "Some of these results are doubtful; see the notes after them.", "values": {"magnetic_order": "antiferromagnetic", "kind_of_order_is_decided_in_this_method": true, "net_moment_μB_per_formula_unit": 0.0, "site_moments_μB": {"Cr": [2.4, -2.4]}, "with_spin_orbit": {"sizes_of_spin_moments_μB": {"Cr": 2.4}}, "without_it_on_the_same_k_points": {"sizes_of_spin_moments_μB": {"Cr": 2.4}}, "list_of_orders": [{"order": "the ground state's order (spins opposed in 2/3 of the Cr–Cr pairs at 5.62 Å)", "energy_meV_per_magnetic_atom": -19.1}, {"order": "spins opposed in half of the Cr–Cr pairs at 5.62 Å", "energy_meV_per_magnetic_atom": -16.0}, {"order": "parallel spins", "energy_meV_per_magnetic_atom": 0}, {"order": "no moments", "energy_meV_per_magnetic_atom": 2991}]}, "structure": {"cell": {"a": 7.946}, "sites": [["Pb", "8c", 0.25, 0.25, 0.25], ["Cr", "4a", 0, 0, 0], ["Ta", "4b", 0.5, 0.5, 0.5], ["O", "24e", 0.2503, 0, 0]], "relaxed_in": "r²SCAN+U (U = 1 eV on Cr)", "starting_structure": "a calculated one from the Alexandria database"}, "ground_state": {"method": "r²SCAN+U", "program": "dft", "energy_above_hull_meV_per_atom": 30}, "notes_on_the_results": {"notes": ["By their coarse meshes of k-points, the list's energies can be several meV off.", "Spins are opposed in 2/3 of the Cr–Cr pairs at 5.62 Å and in none at 7.95 Å. The spins form alternating (100) layers, 4.0 Å apart.", "This is the lowest state found from four collinear starts. The list's distances and energies, per Cr, are from rougher runs with fewer k-points, on the structure relaxed from parallel spins. With the full k-points, and relaxed only where that promised a gain, this state lies 18.9 meV per Cr below parallel spins. Relaxing this order promised next to no gain, so its structure is the one to which the parallel start relaxed. In the list, the state at +2991 is a metal."]}}